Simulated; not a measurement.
{"formula": "SrCaSeS", "space_group": "R3m", "property": "a calculation that gave no result", "of": {"calculation": "a switching path"}, "method": {"name": "a switching path, for the crystal as relaxed in r²SCAN+rVV10", "program": "The DFT code for the ground state"}, "notes": ["The remaining notes are on the crystal's structure and ground state.", "The gap in r²SCAN+rVV10 is typically 20 to 30% too narrow, by our tests."], "structure": {"cell": {"a": 4.212, "c": 20.676}, "sites": [["Sr", "3a", 0, 0, 0], ["Ca", "3a", 0, 0, 0.4944], ["Se", "3a", 0, 0, 0.2425], ["S", "3a", 0, 0, 0.7513]], "relaxed_in": "r²SCAN+rVV10", "starting_structure": "a calculated one from the Alexandria database"}, "ground_state": {"method": "r²SCAN+rVV10", "program": "dft", "energy_above_hull_meV_per_atom": 30, "magnetic_order": "none"}, "notes_on_the_results": {"notes": ["The polarisation would be the change from a reference, a non-polar structure halfway to the reversed crystal, and each one that DFT was given couldn't be relaxed, or changed too far as it relaxed. The search found only far references, which take a large shear, or a shift of over 1.2 Å for some atom or 0.56 Å as a root mean square. A real crystal may well not switch by so long a route."]}, "run_times": {"this_calculation": ["r²SCAN+rVV10 relaxation, 2 runs (4 atoms): 12 s (72 k-points, 5 steps) and 50 s (96 k-points, 24 steps) on 4 vCPUs.", "r²SCAN+rVV10 single point (4 atoms, 320 k-points): 11 s on 4 vCPUs (AMD EPYC).", "Together these used 4.9 vCPU-minutes."]}}